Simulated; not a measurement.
{"formula": "BaYCuO3", "space_group": "Cmcm", "property": "relaxed structure and formation energy", "method": {"name": "r²SCAN", "program": "dft", "known_error": "On oxides and halides in our tests, it missed measured formation enthalpies by 0.07 eV per atom and volumes by 1% on average. Its competing phases and elements may have used any of our builds. Put on one zero, their energies agreed within 0.13 meV per atom in nine of ten, but about one magnetic run in fifty ended in another state."}, "notes": ["A learned potential took the relaxation's first steps, and DFT finished it. No distortion of lower symmetry was looked for, except any that an order of spins or orbitals brings, so the crystal may be unstable against one.", "The hull is built from a list of measured and predicted phases of these elements, in the same method. Most of those were relaxed by a learned potential and then loosely by DFT, which in a few left the potential's cell as it was.", "In our tests the cohesive energies of 22 transition metals missed by 0.4 eV per atom on average, and a compound carries its elements' errors in proportion.", "A label such as O1 counts that element's sites, in the structure's order.", "The formation energy is relative to bcc Ba, hcp Y (ferromagnetic in r²SCAN, unlike the real metal; the moments lower that metal by about 40 meV per Y atom), fcc Cu and O₂ molecules.", "Our list of phases has no other structure of this formula, so none was compared.", "r²SCAN binds monovalent Cu in oxides too weakly against divalent Cu and the metal, by about 0.1 eV for each Cu atom in our test against measurement. So it makes Cu₂O unstable against CuO and Cu, though the real one is stable.", "r²SCAN puts Cu's and Ag's filled d levels too high, so such a compound's gap is typically 0.8 to 1.5 eV too narrow, and can close."], "caution": "Some of these results are doubtful; see the notes after them.", "structure": {"cell": {"a": 3.701, "b": 13.165, "c": 8.389}, "sites": [["Ba", "4c", 0, 0.3061, 0.25], ["Y", "4a", 0, 0, 0], ["Cu", "4c", 0, 0.606, 0.25], ["O", "4c", 0, 0.9373, 0.25], ["O", "8f", 0, 0.3902, 0.5354]], "relaxed_in": "r²SCAN", "before_relaxation": {"source": "a calculated one from the Alexandria database", "space_group": "Cmcm", "cell": {"a": 3.755, "b": 13.403, "c": 8.461}, "sites": [["Ba", "4c", 0, 0.3083, 0.25], ["Y", "4a", 0, 0, 0], ["Cu", "4c", 0, 0.6071, 0.25], ["O", "4c", 0, 0.9375, 0.25], ["O", "8f", 0, 0.3914, 0.535]]}}, "values": {"formation_energy_eV_per_atom": -2.632, "energy_above_hull_meV_per_atom": 83, "cohesive_energy_eV_per_atom": 5.73, "band_gap_eV": 3.19, "gap_is_direct": false, "least_direct_gap_eV": 3.23, "density_g_per_cm3": 5.49, "volume_Å3_per_atom": 17.03, "magnetic_order": "none", "dimensions_of_bonding": 3, "is_polar": false, "nearest_neighbours_Å": {"Cu–O": 1.8, "Y–O": 2.25, "Ba–O": 2.53}, "neighbours": {"Ba": "4 O (2 at 2.53 and 2 at 2.64 Å) [BaO₄, all to one side, with angles of 73, 94 and 130°]", "Y": "6 O (2 at 2.25 and 4 at 2.37 Å) and 4 Cu at 3.13 Å [YO₆ octahedron, angles 77 to 103°]", "Cu": "2 O at 1.80 Å (177° apart) and 4 Y at 3.13 Å", "O1": "2 Y at 2.25 Å (137° apart) and 2 Ba at 2.53 Å", "O2": "1 Cu at 1.80 Å, 2 Y at 2.37 Å and 1 Ba at 2.64 Å"}, "shortest_distances_of_other_pairs_Å": {"Ba–Cu": 3.22, "Ba–Ba": 3.7, "Y–Y": 3.7, "Cu–Cu": 3.7, "Ba–Y": 3.79}, "lowest_mixture_of_other_formulas": [{"formula": "BaY2O4", "space_group": "Pnma", "share_of_atoms": 0.583, "formation_energy_eV_per_atom": -3.585, "structure_is_from": "the Materials Project"}, {"formula": "BaCu2O2", "space_group": "I4_1/amd", "share_of_atoms": 0.417, "formation_energy_eV_per_atom": -1.495, "structure_is_from": "the Materials Project"}], "energy_above_that_mixture_meV_per_atom": 83}, "notes_on_the_results": {"notes": ["In a separate calculation of its elastic constants at 0 K, a strain lowered the structure's energy, so it came out mechanically unstable. These values are for it undistorted.", "Through its 4 O, Ba shares edges with 4 Y, and corners with 2 Ba (Ba–O–Ba 94°). Through its 6 O, Y shares edges with 4 Ba and 2 Y, and corners with 2 Y (Y–O–Y 137°). That count leaves out Cu.", "The strongest bonds, judged by their lengths, form a three-dimensional network only if contacts that aren't among the listed neighbours are counted too, of which the shortest is Ba–Cu at 3.22 Å.", "No moments survive from a start with parallel spins.", "The band gap is indirect, from a point near k = (0.14, 0, 0) to the zone-boundary point k = (0.5, 0.5, 0). The least direct gap lies at Γ. Here k is in the reciprocal axes of the conventional cell."]}, "run_times": {"relaxation_and_ground_state": ["The learned potential PET-MAD, first guess at the structure, which DFT may not use (12 atoms): 10 s on 4 vCPUs (AMD EPYC).", "r²SCAN single point, 2 runs (12 atoms): 16 s (48 k-points, spin-polarised) and 17 s (240 k-points) on 4 vCPUs (AMD EPYC).", "r²SCAN relaxation (12 atoms, 48 k-points, 4 steps): 16 s on 4 vCPUs (AMD EPYC).", "r²SCAN single point with band energies, 2 runs (12 atoms, 48 k-points): 13 s (bands at 17 k-points) and 23 s (bands at 82 k-points) on 4 vCPUs (AMD EPYC).", "Together these used 6.3 vCPU-minutes."]}}